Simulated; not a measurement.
{"formula": "AgAuTe2Se2", "space_group": "P2/c", "property": "Mössbauer parameters", "of": {"nucleus": "197Au"}, "method": {"name": "r²SCAN+rVV10", "program": "dft", "known_error": "Those of linear gold(I) were 11 to 38% too small, and those of square-planar gold(III) up to 1.9 mm/s off, most of all where the measured one is near zero."}, "notes": ["Spin–orbit coupling is left out, which can move the gradients at and beside Au and Te. In our tests it moved some heavy elements' by next to nothing, and Bi's in Bi₂Se₃ by over half.", "The remaining notes are on the crystal's structure and ground state.", "r²SCAN+rVV10 puts Cu's and Ag's filled d levels too high, so such a compound's gap is typically 0.6 to 1.1 eV too narrow, and can close."], "structure": {"cell": {"a": 8.644, "b": 4.363, "c": 9.745, "beta": 122.68}, "sites": [["Ag", "2e", 0, -0.017, 0.25], ["Au", "2b", 0.5, 0.5, 0], ["Te", "4g", 0.3008, 0.0985, 0.5528], ["Se", "4g", 0.2153, 0.4516, 0.7176]], "relaxed_in": "r²SCAN+rVV10", "starting_structure": "a calculated one, made by putting other elements into a structure from the Materials Project or the Crystallography Open Database and relaxing it with the learned potential PET-OMat"}, "values": {"sites": {"Au": {"isomer_shift_mm_per_s": null, "quadrupole_splitting_mm_per_s": 2.43, "Vzz_1e21_V_per_m2": 22.9, "asymmetry": 0.1, "Vzz_axis": "at 88° to its shortest bond (to Se)"}}}, "ground_state": {"method": "r²SCAN+rVV10", "program": "dft", "energy_above_hull_meV_per_atom": 32, "magnetic_order": "none"}, "notes_on_the_results": {"notes": ["The parameters are for atoms at rest. Velocities are for the γ ray of 77.3 keV. The splitting has the sign of eQVzz, for the ground level's tabulated quadrupole moment Q of +547 mb (Stone, IAEA, INDC(NDS)-0833, 2021).", "At Au the isomer shift comes out as +1.92 mm/s.", "By Löwdin's projections in the DFT code, Au's d orbitals hold 9.52 electrons, and dxy + dx²−y² − (dxz + dyz)/2 − dz² is −0.27, with z along the axis of Vzz. These counts move charge from anions to cations, so they compare only between sites with like neighbours, and to about 0.03 electron. A positive imbalance makes Vzz more positive, but uneven p orbitals, which aren't counted, often outweigh it.", "The isomer shift is against a source in Pt, from the density at the nucleus by a straight line that is fitted to the measured shifts of 12 sites. It misses those by nearly a fifth of their range, so the shift isn't given as a value."]}, "run_times": {"this_property": ["r²SCAN+rVV10 single point with electric field gradients (12 atoms, 630 k-points): 54 s on 16 vCPUs (Intel Xeon).", "r²SCAN+rVV10 single point with electric field gradients on a coarser k-mesh as a check (12 atoms, 300 k-points): 65 s on 4 vCPUs (Intel Xeon).", "r²SCAN+rVV10 single point (12 atoms, 300 k-points): 27 s on 16 vCPUs (AMD EPYC).", "Together these used 26 vCPU-minutes."]}}